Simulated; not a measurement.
{"formula": "HfPtCuGa", "space_group": "F-43m", "property": "orbital make-up of the electronic states", "method": {"name": "r²SCAN, with Löwdin's projections of the states", "program": "our DFT code", "known_error": "In our tests on 61 crystals, our DFT code and VASP agreed within 0.05 eV on a centre and 1 point on a share nine times in ten, but another choice of orbitals often changes a share by 10 to 60% of itself, and typically moves a centre by 0.1 eV, or by 0.3 for an early metal's d and 0.7 for a metal's p."}, "notes": ["Our DFT code projects the states on free atoms' orbitals, made orthogonal by Löwdin's method, and our own script averages over energy, so counts and shares are approximate.", "A shell's centre is the mean energy of the middle 80% of its filled states, over all its element's atoms, and its marks are the means around their 10% and 90% points. Its count includes its share of the bonds, so a formally empty shell has one too.", "Energies are from the Fermi level, and states are counted down to −12 eV, or −17 for Hf 5d, Ga 4s and Ga 4p. A shell may have gaps between its marks, so its centre is a mean and needn't be a level. Weight in a distant band can pull a mark far out, and the centre too.", "Densities of states are of both spins, and are converged to about 5%, except beside narrow peaks and in dips. Those at the Fermi level are averaged over about 0.1 eV, so beside a steep edge they take in its tail.", "The rest of the states lies in shells that aren't named, such as most elements' outer s, or in no orbital, as between the atoms. Most metals' empty p shells aren't projected on, so their neighbours' counts and shares take in part of that weight.", "These states are calculated without spin–orbit coupling, which would split Hf 5d and Pt 5d."], "values": {"filled_shells": {"Hf 5d": {"electrons_per_atom": 3.2, "centre_eV": -3.17, "lower_mark_eV": -6.6, "upper_mark_eV": -0.4}, "Pt 5d": {"electrons_per_atom": 8.9, "centre_eV": -4.2, "lower_mark_eV": -5.7, "upper_mark_eV": -2.3}, "Cu 3d": {"electrons_per_atom": 9.7, "centre_eV": -3.36, "lower_mark_eV": -4.5, "upper_mark_eV": -2.3}, "Ga 4s": {"electrons_per_atom": 1.2, "centre_eV": -7.46, "lower_mark_eV": -9.5, "upper_mark_eV": -2.2}, "Ga 4p": {"electrons_per_atom": 2.6, "centre_eV": -3.73, "lower_mark_eV": -6.7, "upper_mark_eV": -0.7}}, "states_at_the_fermi_level_per_eV_per_atom": 0.3, "mean_states_per_eV_per_atom_in_ranges_from_the_fermi_level": {"−1.5 to 0 eV": 0.49, "−0.3 to 0 eV": 0.45, "0 to 0.3 eV": 0.2, "0 to 1.5 eV": 0.24}, "shares_at_the_fermi_level_percent": {"Hf 5d": 47, "Ga 4p": 17, "Pt 5d": 15, "Cu 3d": 10, "Ga 4s": 1, "the rest": 10}, "states_at_the_fermi_level_per_eV_per_atom_of_its_element": {"Hf 5d": 0.56, "Pt 5d": 0.18, "Cu 3d": 0.12, "Ga 4s": 0.013, "Ga 4p": 0.2}}, "structure": {"cell": {"a": 6.294}, "sites": [["Hf", "4a", 0, 0, 0], ["Pt", "4c", 0.25, 0.25, 0.25], ["Cu", "4d", 0.75, 0.75, 0.75], ["Ga", "4b", 0.5, 0.5, 0.5]], "relaxed_in": "r²SCAN", "starting_structure": "a calculated one from the Alexandria database"}, "ground_state": {"method": "r²SCAN", "program": "our DFT code", "energy_above_hull_meV_per_atom": 117, "magnetic_order": "none"}, "notes_on_the_results": {"notes": ["Within 1.5 eV of the Fermi level the density of states, per eV and atom and averaged over about 0.1 eV, is highest (0.57) at −1.25 eV. It stays above half of that from −2.12 to +0.03 eV, which reaches beyond those 1.5 eV. Within 1.5 eV of the Fermi level it is lowest (0.15) at +0.30 eV."]}, "run_times": {"this_property": ["Our DFT code, r²SCAN single point with density of states (4 atoms, 10×10×10 k-mesh, 18×18×18 k-mesh for the density of states): 57 s on 4 vCPUs (Intel Xeon)."]}}